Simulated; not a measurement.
{"formula": "Sr2Pd3As5", "space_group": "Ibam", "property": "relaxed structure and formation energy", "method": {"name": "r²SCAN", "program": "dft", "known_error": "On compounds other than oxides and halides in our tests, it missed measured formation enthalpies by 0.06 eV per atom and volumes by 1.6% on average. Its competing phases and elements may have used any of our builds. Put on one zero, their energies agreed within 0.13 meV per atom in nine of ten, but about one magnetic run in fifty ended in another state."}, "notes": ["A learned potential took the relaxation's first steps, and DFT finished it. No distortion of lower symmetry was looked for, except any that an order of spins or orbitals brings, so the crystal may be unstable against one.", "The hull is built from a list of measured and predicted phases of these elements, in the same method. Most of those were relaxed by a learned potential and then loosely by DFT, which in a few left the potential's cell as it was.", "In our tests the cohesive energies of 22 transition metals missed by 0.4 eV per atom on average, and a compound carries its elements' errors in proportion.", "The states at the Fermi level are averaged over about 0.1 eV.", "A label such as Pd1 counts that element's sites, in the structure's order.", "The formation energy is relative to fcc Sr (ferromagnetic in r²SCAN, unlike the real metal; the moments lower that metal by about 8 meV per Sr atom), fcc Pd (ferromagnetic in r²SCAN, unlike the real metal; the moments lower that metal by about 10 meV per Pd atom) and black As (not its usual form).", "Our list of phases has no other structure of this formula, so none was compared."], "structure": {"cell": {"a": 10.287, "b": 12.083, "c": 6.634}, "sites": [["Sr", "8j", 0.2321, 0.3739, 0], ["Pd", "4a", 0, 0, 0.25], ["Pd", "8j", 0.1036, 0.6403, 0], ["As", "4b", 0.5, 0, 0.25], ["As", "8g", 0, 0.2221, 0.25], ["As", "8j", 0.1517, 0.1097, 0]], "relaxed_in": "r²SCAN", "before_relaxation": {"source": "a calculated one from the Alexandria database", "space_group": "Ibam", "cell": {"a": 10.386, "b": 12.201, "c": 6.651}, "sites": [["Sr", "8j", 0.2336, 0.3739, 0], ["Pd", "4a", 0, 0, 0.25], ["Pd", "8j", 0.1063, 0.6387, 0], ["As", "4b", 0.5, 0, 0.25], ["As", "8g", 0, 0.2249, 0.25], ["As", "8j", 0.1506, 0.11, 0]]}}, "values": {"formation_energy_eV_per_atom": -0.714, "energy_above_hull_meV_per_atom": 81, "cohesive_energy_eV_per_atom": 3.74, "band_gap_eV": 0.0, "states_at_fermi_level_per_eV_per_atom": 0.43, "unenhanced_sommerfeld_coefficient_mJ_per_K2_per_mol_of_atoms": 1.02, "density_g_per_cm3": 7.0, "volume_Å3_per_atom": 20.61, "magnetic_order": "none", "dimensions_of_bonding": 3, "is_polar": false, "nearest_neighbours_Å": {"Pd–As": 2.54, "Sr–As": 3.09}, "neighbours": {"Sr": "10 As at 3.09 to 3.53 Å and 7 Pd at 3.29 to 3.57 Å", "Pd1": "6 As (4 at 2.63 and 2 at 2.68 Å)", "Pd2": "5 As (1 at 2.54, 2 at 2.58 and 2 at 2.60 Å) and 1 Sr at 3.29 Å [PdAs₅ square pyramid]", "As1": "4 Pd at 2.60 Å and 4 Sr at 3.28 Å", "As2": "3 Pd (2 at 2.58 and 1 at 2.68 Å), 2 As at 2.65 Å and 4 Sr (2 at 3.42 and 2 at 3.44 Å)", "As3": "3 Pd (1 at 2.54 and 2 at 2.63 Å), 2 As at 2.65 Å and 4 Sr (1 at 3.09, 1 at 3.30 and 2 at 3.53 Å)"}, "shortest_distances_of_other_pairs_Å": {"Pd–Pd": 3.32}, "lowest_mixture_of_other_formulas": [{"formula": "SrPd4As6", "space_group": "C2/c", "share_of_atoms": 0.521, "formation_energy_eV_per_atom": -0.581, "structure_is_by_analogy": true}, {"formula": "Sr2Pd3As3", "space_group": "Immm", "share_of_atoms": 0.295, "formation_energy_eV_per_atom": -0.951, "structure_is_by_analogy": true}, {"formula": "Sr3As4", "space_group": "Fdd2", "share_of_atoms": 0.184, "formation_energy_eV_per_atom": -1.151, "structure_is_from": "the Materials Project"}], "energy_above_that_mixture_meV_per_atom": 81}, "notes_on_the_results": {"notes": ["Through its 10 As, Sr shares faces with 4 Sr and 7 Pd, edges with 5 Sr and 2 Pd, and corners with 6 Sr and 6 Pd. Through its 6 As, Pd1 shares faces with 4 Sr, edges with 4 Sr and 2 Pd, and corners with 4 Sr and 8 Pd (Pd–As–Pd 130 to 131°). Through its 5 As, Pd2 shares faces with 5 Sr, edges with 3 Pd, and corners with 4 Sr and 6 Pd (Pd–As–Pd 130 to 132°).", "No lower state came from starting with parallel or opposed spins."]}, "run_times": {"relaxation_and_ground_state": ["The learned potential PET-MAD, first guess at the structure, which DFT may not use (20 atoms): 12 s on 4 vCPUs (AMD EPYC).", "r²SCAN single point, 2 runs (20 atoms): 31 s (24 k-points, spin-polarised) and 32 s (96 k-points, light settings) on 4 vCPUs (Intel Xeon).", "r²SCAN single point, 9 runs: from 14 s (20 atoms, 96 k-points, spin-polarised, light settings) to 1.7 min (40 atoms, 48 k-points, spin-polarised, light settings) on 16 vCPUs (Intel Xeon), summing to 5.4 min.", "r²SCAN relaxation, 2 runs (20 atoms): 24 s (256 k-points, 4 steps) and 33 s (96 k-points, 6 steps) on 16 vCPUs (Intel Xeon).", "r²SCAN single point with band energies (20 atoms, 144 k-points, bands at 122 k-points): 54 s on 16 vCPUs (Intel Xeon).", "Together these used 2.0 vCPU-hours."]}}